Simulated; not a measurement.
{"formula": "Ca5In4Sn", "space_group": "P4/mmm", "property": "relaxed structure and formation energy", "method": {"name": "r²SCAN", "program": "dft", "known_error": "On alloys and other crystals with few anions or none in our tests, it missed measured formation enthalpies by 0.05 eV per atom and volumes by 1.5% on average. Its competing phases and elements may have used any of our builds. Put on one zero, their energies agreed within 0.13 meV per atom in nine of ten, but about one magnetic run in fifty ended in another state."}, "notes": ["A learned potential took the relaxation's first steps, and DFT finished it. No distortion of lower symmetry was looked for, except any that an order of spins or orbitals brings, so the crystal may be unstable against one.", "The values with spin–orbit coupling rest on a further run, with no atom moved. All the others leave it out.", "The hull is built from a list of measured and predicted phases of these elements, in the same method. Most of those were relaxed by a learned potential and then loosely by DFT, which in a few left the potential's cell as it was.", "The states at the Fermi level are averaged over about 0.1 eV.", "A label such as Ca1 counts that element's sites, in the structure's order.", "The formation energy is relative to fcc Ca, tetragonal In and grey Sn.", "Our list of phases has no other structure of this formula, so none was compared.", "r²SCAN puts grey tin, the reference for Sn, about 0.1 eV per atom too far below white tin, the metal (against the real difference in Mehl et al., arXiv:2010.07168). So a metal's formation energy can be about 0.1 eV too high for each Sn atom, as our fit to measured intermetallics also finds, with a wide scatter. That changes its energy above the hull only where elemental Sn is a competing phase."], "structure": {"cell": {"a": 3.829, "c": 19.302}, "sites": [["Ca", "1a", 0, 0, 0], ["Ca", "2g", 0, 0, 0.1997], ["Ca", "2g", 0, 0, 0.4001], ["In", "2h", 0.5, 0.5, 0.1017], ["In", "2h", 0.5, 0.5, 0.2966], ["Sn", "1d", 0.5, 0.5, 0.5]], "relaxed_in": "r²SCAN", "before_relaxation": {"source": "a calculated one from the Alexandria database", "space_group": "P4/mmm", "cell": {"a": 3.867, "c": 19.18}, "sites": [["Ca", "1a", 0, 0, 0], ["Ca", "2g", 0, 0, 0.1988], ["Ca", "2g", 0, 0, 0.3983], ["In", "2h", 0.5, 0.5, 0.1005], ["In", "2h", 0.5, 0.5, 0.2955], ["Sn", "1d", 0.5, 0.5, 0.5]]}}, "values": {"formation_energy_eV_per_atom": -0.594, "energy_above_hull_meV_per_atom": 48, "cohesive_energy_eV_per_atom": 2.92, "band_gap_eV": 0.0, "states_at_fermi_level_per_eV_per_atom": 0.42, "unenhanced_sommerfeld_coefficient_mJ_per_K2_per_mol_of_atoms": 0.99, "density_g_per_cm3": 4.57, "volume_Å3_per_atom": 28.3, "magnetic_order": "none", "formation_energy_with_spin_orbit_eV_per_atom": -0.598, "band_gap_with_spin_orbit_eV": 0.0, "states_at_fermi_level_with_spin_orbit_per_eV_per_atom": 0.42, "dimensions_of_bonding": 3, "is_polar": false, "nearest_neighbours_Å": {"Ca–In": 3.29, "Ca–Sn": 3.32}, "neighbours": {"Ca1": "8 In at 3.34 Å and 6 Ca (4 at 3.83 and 2 at 3.85 Å)", "Ca2": "8 In (4 at 3.29 and 4 at 3.30 Å) and 6 Ca (4 at 3.83, 1 at 3.85 and 1 at 3.87 Å)", "Ca3": "4 Sn at 3.32 Å, 4 In at 3.37 Å and 6 Ca (4 at 3.83, 1 at 3.86 and 1 at 3.87 Å)", "In1": "8 Ca (4 at 3.30 and 4 at 3.34 Å)", "In2": "8 Ca (4 at 3.29 and 4 at 3.37 Å)", "Sn": "8 Ca at 3.32 Å [cube]"}, "shortest_distances_of_other_pairs_Å": {"In–In": 3.76, "Sn–Sn": 3.83, "In–Sn": 3.93}, "lowest_mixture_of_other_formulas": [{"formula": "CaIn", "space_group": "I4/mmm", "share_of_atoms": 0.4, "formation_energy_eV_per_atom": -0.586, "structure_is_from": "the Materials Project"}, {"formula": "CaIn2", "space_group": "P6_3/mmc", "share_of_atoms": 0.3, "formation_energy_eV_per_atom": -0.594, "structure_is_from": "the Materials Project"}, {"formula": "Ca2Sn", "space_group": "Pnma", "share_of_atoms": 0.3, "formation_energy_eV_per_atom": -0.766, "structure_is_from": "the Materials Project"}], "energy_above_that_mixture_meV_per_atom": 48}, "notes_on_the_results": {"notes": ["The relaxed crystal is itself among the listed phases, one from Alexandria.", "No moments survive from a start with parallel spins."]}, "run_times": {"relaxation_and_ground_state": ["The learned potential PET-MAD, first guess at the structure, which DFT may not use (10 atoms): 13 s on 4 vCPUs (AMD EPYC).", "r²SCAN single point, 4 runs (10 atoms): from 12 s (128 k-points, light settings) to 23 s (324 k-points) on 4 vCPUs (Intel Xeon), summing to 74 s.", "r²SCAN relaxation (10 atoms, 128 k-points, 5 steps): 27 s on 4 vCPUs (Intel Xeon).", "r²SCAN relaxation (10 atoms, 324 k-points, 5 steps): 12 s on 16 vCPUs (AMD EPYC).", "r²SCAN single point with band energies (10 atoms, 162 k-points, bands at 111 k-points): 32 s on 16 vCPUs (Intel Xeon).", "r²SCAN single point with density of states (10 atoms, 98 k-points, 784-point k-mesh for the density of states): 16 s on 16 vCPUs (Intel Xeon).", "r²SCAN+SOC single point with density of states (10 atoms, 98 k-points, 784-point k-mesh for the density of states): 23 s on 16 vCPUs (AMD EPYC).", "Together these used 30 vCPU-minutes."]}}